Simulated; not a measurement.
{"formula": "SrCaSi", "space_group": "Pnma", "property": "point defect", "of": {"defect": "Sr vacancy"}, "method": {"name": "HSE06 supercell at one k-point, with the atoms held where r²SCAN left them after a search in PBEsol, and corrected for its size", "program": "VASP 6.6.1, with our DFT code for the band gap and the permittivities, and pydefect 0.10.1 for the correction", "known_error": "This sort of defect wasn't checked systematically, but donors' levels deeper than 0.1 eV were 0.3 eV from measured ones on average, and anion vacancies' 0.5 eV."}, "notes": ["Charges from +2 to −2 were calculated, in a supercell of 48 atoms whose images lie 12.2 Å apart. There, at one mean-value k-point, away from Γ, VASP relaxed 16 defect structures with PBEsol, and then, with r²SCAN, the best at each charge that the defect held. A relaxation stops, often at its first step in the second functional, once it is predicted to gain under 4 meV more in the first or 8 meV in the second, and that gain is counted. One that runs out of steps may have up to 50 meV left. The size correction (after Kumagai and Oba) uses a static permittivity of 23 to 26 by axis."], "caution": "Some of these results are doubtful; see the notes after them.", "values": {"host_band_gap_eV": 0.86, "stable_charges": [2, -2], "further_charges_may_be_stable": true, "transition_levels": [{"charges": "+2/-2", "above_valence_band_eV": null, "below_conduction_band_eV": null}]}, "structure": {"cell": {"a": 8.098, "b": 4.933, "c": 9.097}, "sites": [["Sr", "4c", 0.0222, 0.25, 0.1794], ["Ca", "4c", 0.1475, 0.25, 0.5744], ["Si", "4c", 0.2681, 0.25, 0.895]], "relaxed_in": "r²SCAN", "starting_structure": "a measured one from the Crystallography Open Database"}, "ground_state": {"method": "r²SCAN", "program": "our DFT code", "energy_above_hull_meV_per_atom": 0, "magnetic_order": "none"}, "notes_on_the_results": {"notes": ["VASP then ran HSE06 on four of the defect's structures and on the perfect cell, with the atoms held. Those are the states that were stable in r²SCAN or might become so, and the hybrid hasn't tested any other charge. The valence-band top is the perfect cell's highest level, moved by r²SCAN's step from its k-point to the true top, and the gap of 0.9 eV is HSE06's by our DFT code.", "A hybrid can put a charge's structures and spins in another order than r²SCAN does, and tends to favour bonds between anions. So any other one that r²SCAN had relaxed was to be repeated too, if by r²SCAN's differences of energy it would come within 0.2 eV of being stable in HSE06, or within 0.8 eV where it has more such bonds than r²SCAN's choice. That added one run, at a charge of +2, but that changes none of the stable states.", "As the Fermi level rises through the gap, the defect's charge goes from +2 to −2.", "At a charge of −2, its 5 nearest Si (at first 3.26 to 3.58 Å away) move about 0.2 Å outwards, and its 6 nearest Ca (at first 3.60 to 3.81 Å away) move by 0.1 to 0.3 Å inwards. At a charge of +2, one Si atom nearby moves 4.2 Å, into the empty site, and then has 3 Si at 2.60 to 2.75 Å and 1 Ca at 3.13 Å.", "At a charge of 0 or above, the vacancy's holes can bond the anions around it in many ways. So further starting structures brought those anions together, or moved one towards the empty site. The most promising new structures, if any, were also relaxed in r²SCAN, and count where it finds them clearly lower. A still lower one isn't ruled out. That near the valence-band top, and at so high a charge, (+2/−2) may not lie in the gap at all, given the error of the correction for the cell's size.", "At a charge of +2 it has in effect become Si on Sr's site beside a vacancy of Si. No barrier to that change was calculated, so a plain vacancy may persist, with other levels. Only the nearest neighbours are listed, so longer bonds may be left out.", "The study in r²SCAN has these doubts, which the hybrid hasn't tested. With the Fermi level at the valence-band top, Ca on Sr's site and a distant vacancy of Ca together cost 0.9 eV less, so there this vacancy may turn into such a pair.", "Separate calculations, on this crystal or similar ones, suggest that, at a charge of +2 or +1, the vacancy may have a lower structure than this search found. So the values that this is estimated to change most aren't given, and others may be off by some tenths of an eV. The other values and notes are for the structures that were found, which may persist behind a barrier that wasn't calculated.", "The remaining notes are on the crystal's structure and ground state.", "At its size, the gap in r²SCAN is typically 20 to 40% too narrow, by our tests, and can be under half the real one."]}, "run_times": {"this_property": ["Our DFT code, r²SCAN single point (12 atoms, 45 k-points): 8 s on 4 vCPUs (AMD EPYC).", "Our DFT code, HSE06 single point with band energies (12 atoms, 54 k-points, bands at 3 k-points): 2.5 min on 16 vCPUs (AMD EPYC).", "Our DFT code, r²SCAN single point with band energies (12 atoms, 54 k-points, bands at 4 k-points): 9 s on 4 vCPUs (AMD EPYC).", "Our DFT code, r²SCAN DFPT Γ-point phonons, permittivity and Born charges with their ground state (12 atoms, 108 k-points, 500-point k-mesh for the density and further k-points of its own for the field's response): 2.3 min on 16 vCPUs (AMD EPYC).", "pydefect, finite-size charge corrections, 18 runs: 2 to 4 s each on 4 vCPUs (AMD EPYC), summing to 45 s.", "Its runs, timed or not, include those on the perfect crystal, and the semilocal search for the defect's structures."]}}